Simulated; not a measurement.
{"material": "amorphous Hf₅₁Zr₃₇Al₁₂ oxide", "family": "amorphous high-κ oxides", "design": {"base": "Hf", "second": "Zr", "second_percent": 37, "third": "Al", "third_percent": 12, "fourth": null, "fourth_percent": 0, "nitrogen": 0}, "nominal_atomic_percent": {"Al": 4.08, "Hf": 17.35, "O": 65.99, "Zr": 12.59}, "method": "One cell of this glass, which learned potentials quenched from the melt and DFT then relaxed. One cell's values scatter about the glass's. Springs kept the hot anions from pairing. So fast a quench leaves more disorder than a real glass has, and the composition may really crystallise or unmix. VASP then calculated the cells in r²SCAN+rVV10 at one k-point, without spin. A cell counts as relaxed if no force is over 0.15 eV/Å. A learned potential proposes how the ions follow a strain or a field, and directions in which it slides are pinned. That can leave one cell's modulus a fifth too high. The moduli are Voigt's averages, an upper bound. Neighbours are counted within 1.32 times the cation's usual distance to its three nearest anions, and their means are over the cations. The mean bond length averages each kind of bond's median. The formation energy is from the elements' crystals and molecules, whose runs had their own cutoff and k-meshes, with no correction. The electrons' responses are plain r²SCAN's. The spectrum is of independent electrons on a finer mesh, with the empty bands raised by HSE06's shift. Tauc's line is fitted where α is 30,000 to 200,000 per cm, and no gap is given where it ends well below the cells' lowest transitions. The index is at 633 nm, from ε∞ in a finite field, with that spectrum's dispersion.", "check_against_measurements": {"summary": "Against measurements on dense films and bulk glasses of oxides and oxynitrides, this method's mean error, and its root-mean-square error in a change, were: density 1% low and 5% (45 cases); Young's modulus 18% low and 21% (29 cases); index 1% high and 3% (34 cases); dielectric constant κ 3% low and 37% (76 cases); Tauc gap 13% low and 23% (31 cases, and 1 with no value). Over amorphous materials of all sorts, they were 1% high and 2% for 50 bond lengths, and 1% high and 13% for 53 coordination numbers. No formation energy or thermal conductivity was compared.", "properties": {"density": {"bar": "met", "least_change_taken_as_resolved": "12%"}, "Young's modulus": {"bar": "missed, with an error in a change of 21% (23% among films), against a bar of 11% and 64% for predicting no change", "least_change_taken_as_resolved": "26%"}, "refractive index": {"bar": "missed, with an error in a change of 4.1% among films, against a bar of 3.5% and 19% for predicting no change", "least_change_taken_as_resolved": "7%"}, "dielectric constant κ": {"bar": "missed, with an error in a change of 37% (45% among films), against a bar of 15% and 90% for predicting no change", "least_change_taken_as_resolved": "57%"}, "Tauc gap": {"bar": "missed, with an error in a change of 23%, against a bar of 9% and 39% for predicting no change", "least_change_taken_as_resolved": "26%"}, "mean bond length": {"bar": "missed, with an error in a change of 2.7% among films, against a bar of 2% and 22% for predicting no change", "least_change_taken_as_resolved": "4%"}, "mean coordination number": {"bar": "missed, with an error in a change of 13% (15% among films), against a bar of 10% and 69% for predicting no change", "least_change_taken_as_resolved": "17%"}}}, "known_limit": "In the comparison with measurements, five of nine films with much La or Zr had a calculated κ of 1.6 to 1.8 times the measured one, though two of LaLuO₃ had a third too little. So a rise in κ that comes from adding either may not be real.", "atoms_in_the_cell": {"Al": 4, "Hf": 17, "O": 66, "Zr": 13}, "density_g_per_cm3": 7.54, "youngs_modulus_gpa": 143.801, "mean_coordination": 6.294, "mean_bond_length_angstrom": 2.086, "formation_energy_ev_per_atom": -3.651, "static_dielectric_constant": 21.743, "refractive_index": 2.124, "tauc_gap_ev": 5.063, "bulk_modulus_gpa": 109.446, "shear_modulus_gpa": 56.128, "electronic_dielectric_constant": 4.371, "hse06_gap_between_levels_at_gamma_ev": 5.123, "failures": [], "structure_from_the_learned_potential": {"cubic_cell_side_angstrom": 10.588, "positions_angstrom": {"Al": [[8.511, 7.471, 3.702], [8.35, 4.529, 9.327], [9.361, 7.504, 0.966], [6.153, 5.485, 4.89]], "Hf": [[3.286, 1.445, 2.07], [2.452, 10.478, 5.215], [1.871, 6.496, 10.174], [3.366, 9.9, 9.402], [8.343, 1.553, 8.377], [6.326, 2.312, 2.908], [1.23, 7.65, 7.22], [6.96, 10.003, 10.205], [8.5, 4.664, 2.154], [3.565, 6.852, 4.363], [5.177, 2.784, 9.331], [10.495, 2.312, 3.673], [10.309, 9.716, 9.386], [9.899, 10.067, 5.811], [7.91, 3.058, 5.588], [0.248, 4.237, 7.145], [5.576, 9.602, 3.949]], "O": [[4.446, 4.993, 5.613], [8.433, 6.226, 8.894], [5.17, 0.573, 2.754], [9.187, 4.009, 0.183], [9.981, 8.846, 7.471], [4.685, 5.738, 2.992], [4.281, 3.114, 2.935], [1.709, 5.645, 8.331], [4.851, 2.488, 0.72], [1.092, 8.982, 5.583], [2.377, 5.297, 1.17], [2.981, 8.052, 0.07], [10.358, 6.153, 6.749], [0.995, 0.913, 6.217], [9.65, 5.989, 3.422], [3.544, 0.18, 7.001], [8.0, 6.396, 1.07], [3.393, 10.437, 0.795], [9.566, 8.332, 2.541], [2.385, 10.465, 3.169], [3.676, 1.355, 9.24], [8.27, 10.163, 8.686], [0.953, 3.048, 8.788], [0.682, 7.873, 9.249], [6.762, 2.44, 7.215], [5.969, 9.866, 6.018], [0.57, 9.649, 0.847], [5.278, 9.647, 8.842], [6.266, 3.705, 4.532], [10.006, 3.439, 5.432], [4.483, 8.332, 2.734], [9.811, 0.301, 3.935], [4.212, 2.903, 7.37], [0.254, 6.568, 0.837], [2.985, 8.434, 7.97], [3.947, 1.473, 4.966], [6.82, 7.806, 7.751], [4.786, 6.491, 8.152], [10.58, 3.895, 2.27], [7.236, 6.112, 3.51], [2.281, 5.065, 4.042], [10.363, 1.455, 1.789], [3.792, 8.927, 5.096], [8.877, 1.117, 6.48], [1.876, 2.32, 3.709], [3.84, 4.356, 9.567], [5.519, 7.201, 5.253], [1.97, 7.487, 3.137], [1.473, 0.048, 8.842], [6.698, 1.406, 9.562], [8.775, 8.262, 5.274], [6.677, 3.969, 1.787], [8.843, 8.981, 0.147], [7.563, 0.399, 1.369], [6.604, 4.409, 9.366], [9.047, 3.567, 7.998], [7.591, 5.278, 6.071], [5.199, 6.014, 0.475], [6.29, 8.199, 0.209], [2.152, 2.554, 0.88], [2.696, 6.634, 6.2], [2.042, 3.594, 6.46], [6.731, 1.332, 4.735], [7.097, 8.642, 3.138], [9.826, 1.22, 9.791], [8.412, 2.89, 3.437]], "Zr": [[0.951, 5.72, 2.722], [4.88, 8.369, 7.003], [5.994, 7.086, 2.038], [3.348, 3.461, 4.742], [6.376, 6.586, 9.446], [5.371, 1.18, 6.365], [9.348, 10.304, 1.947], [2.261, 1.761, 7.819], [2.266, 8.997, 1.773], [3.558, 5.021, 7.545], [0.283, 2.7, 0.261], [4.243, 4.433, 1.227], [8.427, 6.983, 6.888]]}}, "structure_relaxed_by_dft": {"cubic_cell_side_angstrom": 10.585, "positions_angstrom": {"Al": [[8.515, 7.465, 3.689], [8.35, 4.532, 9.325], [9.355, 7.504, 0.952], [6.146, 5.484, 4.872]], "Hf": [[3.289, 1.44, 2.082], [2.459, 10.458, 5.218], [1.868, 6.495, 10.161], [3.36, 9.893, 9.403], [8.344, 1.555, 8.375], [6.331, 2.3, 2.894], [1.222, 7.647, 7.216], [6.951, 10.01, 10.204], [8.496, 4.661, 2.156], [3.564, 6.845, 4.36], [5.175, 2.774, 9.324], [10.487, 2.307, 3.683], [10.3, 9.719, 9.386], [9.89, 10.06, 5.81], [7.907, 3.092, 5.593], [0.253, 4.238, 7.149], [5.583, 9.599, 3.953]], "O": [[4.451, 4.99, 5.608], [8.437, 6.229, 8.895], [5.156, 0.571, 2.75], [9.179, 4.008, 0.188], [9.962, 8.836, 7.471], [4.693, 5.733, 2.998], [4.291, 3.103, 2.937], [1.701, 5.632, 8.325], [4.859, 2.482, 0.717], [1.088, 8.973, 5.59], [2.38, 5.312, 1.167], [2.976, 8.053, 0.073], [10.361, 6.152, 6.737], [0.993, 0.909, 6.2], [9.643, 5.982, 3.411], [3.546, 0.164, 6.994], [7.989, 6.4, 1.068], [3.385, 10.438, 0.796], [9.574, 8.321, 2.53], [2.367, 10.465, 3.171], [3.677, 1.352, 9.229], [8.268, 10.164, 8.686], [0.946, 3.038, 8.788], [0.68, 7.874, 9.242], [6.768, 2.434, 7.211], [5.961, 9.852, 6.01], [0.564, 9.641, 0.835], [5.273, 9.651, 8.836], [6.269, 3.702, 4.526], [10.012, 3.435, 5.436], [4.484, 8.339, 2.735], [9.798, 0.297, 3.94], [4.229, 2.902, 7.361], [0.249, 6.563, 0.823], [2.968, 8.432, 7.979], [3.929, 1.46, 4.96], [6.814, 7.799, 7.745], [4.769, 6.497, 8.167], [10.582, 3.891, 2.275], [7.234, 6.111, 3.503], [2.285, 5.068, 4.041], [10.362, 1.454, 1.798], [3.79, 8.914, 5.091], [8.887, 1.12, 6.487], [1.878, 2.331, 3.698], [3.842, 4.348, 9.565], [5.518, 7.197, 5.24], [1.97, 7.487, 3.14], [1.472, 0.05, 8.832], [6.69, 1.399, 9.551], [8.773, 8.254, 5.268], [6.672, 3.964, 1.789], [8.824, 8.989, 0.154], [7.551, 0.421, 1.377], [6.605, 4.403, 9.355], [9.044, 3.576, 7.993], [7.591, 5.272, 6.062], [5.205, 6.002, 0.477], [6.273, 8.201, 0.204], [2.165, 2.571, 0.888], [2.72, 6.644, 6.212], [2.048, 3.596, 6.464], [6.714, 1.321, 4.732], [7.107, 8.645, 3.135], [9.827, 1.217, 9.793], [8.418, 2.894, 3.452]], "Zr": [[0.953, 5.723, 2.713], [4.862, 8.357, 7.003], [5.987, 7.088, 2.033], [3.344, 3.454, 4.736], [6.375, 6.586, 9.45], [5.376, 1.175, 6.358], [9.341, 10.304, 1.951], [2.255, 1.754, 7.818], [2.266, 8.993, 1.775], [3.564, 5.014, 7.54], [0.292, 2.708, 0.277], [4.242, 4.424, 1.229], [8.432, 6.992, 6.887]]}}, "run_times": ["melt and quench on the learned potential PET-MAD-S 1.6 (with VASP's single points, to correct its pressure), 6 runs (97 to 100 atoms): 5,857 to 8,966 s each on 4 vCPUs (AMD EPYC).", "r²SCAN+rVV10 relaxation in VASP, 6 runs (97 to 100 atoms): 209 to 428 s each on 16 vCPUs (AMD EPYC, Intel Xeon).", "r²SCAN response to a field in VASP, 4 runs (97 to 100 atoms): 1,345 to 2,292 s each on 16 vCPUs (AMD EPYC).", "r²SCAN+rVV10 force constants in VASP, 4 runs (97 to 100 atoms): 512 to 853 s each on 16 vCPUs (AMD EPYC, Intel Xeon).", "r²SCAN+rVV10 elastic constants in VASP, 6 runs (97 to 100 atoms): 871 to 1,222 s each on 16 vCPUs (AMD EPYC).", "HSE06 levels in VASP, 4 runs (97 to 100 atoms): 189 to 272 s each on 16 vCPUs (AMD EPYC, Intel Xeon).", "r²SCAN optical spectrum in VASP, 4 runs (97 to 100 atoms): 585 to 787 s each on 16 vCPUs (AMD EPYC)."]}